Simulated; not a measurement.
{"formula": "Y2CoNiC", "space_group": "P4/mmm", "property": "magnetic ground state among collinear orders", "method": {"name": "r²SCAN", "program": "dft", "known_error": "On metals of V to Ni other than oxides and halides in our tests, it told rightly whether a magnet has a net moment or is an antiferromagnet in 82 of 96, made strong magnets' net moments 14% too large on average, and gave moments to 13 of 22 that have no magnetic order. Its competing phases and elements may have used any of our builds. Put on one zero, their energies agreed within 0.13 meV per atom in nine of ten, but about one magnetic run in fifty ended in another state."}, "notes": ["The moments are spins alone, and a site's is that within a sphere whose radius is about 0.4 of its atom's shortest bond.", "r²SCAN puts the magnetic metals Cr, Fe and Co too low in energy beside many of their compounds, so one that has been made can seem unstable, most of all where that element is among its competing phases.", "Plain r²SCAN's moments in the antiferromagnetic metals that we tested were about right where the measured ones are large, but 1 to 2 μB too high where those are about 2 μB or less. Plain r²SCAN also gives moments, small or large, to many metals that have no magnetic order."], "caution": "Some of these results are doubtful; see the notes after them.", "structure": {"cell": {"a": 4.914, "c": 3.563}, "sites": [["Y", "2e", 0, 0.5, 0.5], ["Co", "1a", 0, 0, 0], ["Ni", "1c", 0.5, 0.5, 0], ["C", "1b", 0, 0, 0.5]], "relaxed_in": "r²SCAN", "starting_structure": "a calculated one from the Alexandria database"}, "values": {"magnetic_order": "antiferromagnetic", "kind_of_order_is_decided_in_this_method": true, "net_moment_μB_per_formula_unit": 0.0, "site_moments_μB": {"Co": [0.93, -0.93], "Ni": [0.25, -0.25]}, "list_of_orders": [{"order": "the ground state's order (spins opposed in all of the Co–Ni pairs at 3.47 Å, all of the Co–Co pairs at 3.54 Å and none at 4.91 Å)", "energy_meV_per_magnetic_atom": -45}, {"order": "spins opposed in all of the Co–Co pairs at 3.54 Å and all at 4.91 Å (no moment on Ni)", "energy_meV_per_magnetic_atom": -26}, {"order": "spins opposed in all of the Co–Co pairs at 3.54 Å and half at 4.91 Å (no moment on Ni)", "energy_meV_per_magnetic_atom": -24}, {"order": "parallel spins (0.2 μB on Co)", "energy_meV_per_magnetic_atom": 0}]}, "ground_state": {"method": "r²SCAN", "program": "dft", "energy_above_hull_meV_per_atom": 85}, "notes_on_the_results": {"notes": ["By their coarse meshes of k-points, the list's energies can be several meV off.", "Spins are opposed in all of the Co–Co pairs at 3.56 Å and in none at 4.91 Å. The spins form alternating (001) layers, 3.6 Å apart.", "This is the lowest state found from ten collinear starts. The list's distances and energies, per Co, are from rougher runs with fewer k-points, on the structure relaxed from parallel spins. With the two compared states relaxed and with the full k-points, this state lies 49 meV per Co below the state without moments."]}}